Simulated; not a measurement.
{"formula": "Ba2CuZn2P3", "space_group": "P6_3/mmc", "property": "band gap under pressure", "method": {"name": "r²SCAN, from cells of slightly less and more volume with the shape and atoms relaxed, at 0 K", "program": "dft", "known_error": "In our tests of r²SCAN on nine mostly stiff crystals without moments, the gap's dE/d ln V was on average 1.0 eV from the measured one and its dE/dP 7 meV per GPa, though a soft crystal's error per GPa can be many times that."}, "caution": "The crystal's structure or ground state is in some doubt; see the notes after the results.", "structure": {"cell": {"a": 4.163, "c": 24.064}, "sites": [["Ba", "4e", 0, 0, 0.1541], ["Cu", "2c", "1/3", "2/3", 0.25], ["Zn", "4f", "1/3", "2/3", 0.5383], ["P", "2d", "1/3", "2/3", 0.75], ["P", "4f", "1/3", "2/3", 0.0654]], "relaxed_in": "r²SCAN", "starting_structure": "a calculated one, made by putting other elements into a structure from the Materials Project or the Crystallography Open Database and relaxing it with the learned potential PET-OMat"}, "values": {"gap_slope_with_pressure_meV_per_GPa": -25.8, "gap_slope_with_log_volume_eV": 1.66, "least_direct_gap_slope_with_log_volume_eV": -2.2, "hydrostatic_bulk_modulus_GPa": 64.4}, "ground_state": {"method": "r²SCAN", "program": "dft", "energy_above_hull_meV_per_atom": 27, "band_gap_eV": 0.1, "magnetic_order": "none"}, "notes_on_the_results": {"notes": ["With 1% less and more volume (steps of 0.01 in ln V), and the shape and atoms relaxed, the pressure changes by +0.66 and −0.63 GPa, which is a bulk modulus of 64.4 GPa. Each 1% of volume changes a by 0.34% and c by 0.31%.", "The r²SCAN gap changes by −17 meV when squeezed and by +17 meV when stretched, so dE/d ln V is 1.66 eV and dE/dP is −25.8 meV per GPa.", "The least direct gap changes by +22 meV when squeezed and by −22 meV when stretched, so its dE/d ln V is −2.20 eV and its dE/dP is 34.2 meV per GPa.", "The remaining notes are on the crystal's structure and ground state.", "In r²SCAN, a gap as narrow as this crystal's is often half the real one, or less."]}, "run_times": {"this_property": ["r²SCAN relaxation in a fixed cell, 5 runs (16 atoms, 162 k-points): from 8 s (1 step) to 19 s (4 steps) on 16 vCPUs (AMD EPYC), summing to 65 s.", "r²SCAN single point with band energies, 3 runs (16 atoms, 128 k-points, bands at 67 k-points): 13 to 18 s each on 16 vCPUs (AMD EPYC), summing to 45 s.", "Together these used 29 vCPU-minutes."]}}